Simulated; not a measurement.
{"formula": "AgAl3As2Te2", "space_group": "P-4m2", "property": "point defect", "of": {"defect": "Si on Al's site", "site": ["Al", "1d", 0, 0, 0.5]}, "method": {"name": "HSE06 supercell at one k-point, with the atoms held where r²SCAN+rVV10 left them after a search in PBEsol, and corrected for its size", "program": "VASP 6.6.1, with our DFT code for the band gap and the permittivities, and pydefect 0.10.1 for the correction"}, "notes": ["Only the nearest neighbours are listed, so longer bonds may be left out.", "The remaining notes are on the crystal's structure and ground state.", "r²SCAN+rVV10 puts Cu's and Ag's filled d levels too high, so such a compound's gap is typically 0.6 to 1.1 eV too narrow, and can close."], "caution": "Some of these results are doubtful; see the notes after them.", "structure": {"cell": {"a": 4.123, "c": 12.369}, "sites": [["Ag", "1a", 0, 0, 0], ["Al", "1d", 0, 0, 0.5], ["Al", "2f", 0.5, 0.5, 0.2775], ["As", "2g", 0, 0.5, 0.3886], ["Te", "2g", 0, 0.5, 0.8522]], "relaxed_in": "r²SCAN+rVV10", "starting_structure": "a calculated one, made by putting other elements into a structure from the Materials Project or the Crystallography Open Database and relaxing it with the learned potential PET-OMat"}, "values": {"host_band_gap_eV": 1.53, "stable_charges": null, "transition_levels": [{"charges": "+1/-1", "above_valence_band_eV": null, "below_conduction_band_eV": null}]}, "ground_state": {"method": "r²SCAN+rVV10", "program": "our DFT code", "energy_above_hull_meV_per_atom": 32, "magnetic_order": "none"}, "notes_on_the_results": {"notes": ["Charges from +1 to −1 were calculated, in a supercell of 64 atoms whose images lie 11.7 Å apart. There, at one mean-value k-point, away from Γ, VASP relaxed twelve defect structures with PBEsol, and then, with r²SCAN+rVV10, the best at each charge that the defect held. A relaxation stops, often at its first step in the second functional, once it is predicted to gain under 4 meV more in the first or 8 meV in the second, and that gain is counted. One that runs out of steps may have up to 50 meV left. The size correction (after Kumagai and Oba) uses a static permittivity of 9.8. Of two sites it is on the one that is lowest at a charge of +1, by 0.11 eV in PBEsol. Its other charges were started only there, and on another site its levels may differ.", "VASP then ran HSE06 on four of the defect's structures and on the perfect cell, with the atoms held. Those are the states that were stable in r²SCAN or might become so, and the hybrid hasn't tested any other charge. The valence-band top is the perfect cell's highest level, moved by r²SCAN's step from its k-point to the true top, and the gap of 1.5 eV is HSE06's by our DFT code. These values leave out spin–orbit coupling, which narrows the ground state's gap by 0.03 eV.", "As the Fermi level rises through the gap, the defect's charge seems to go from +1 to −1. (+1/−1) isn't settled: at a charge of 0, the study in r²SCAN, with self-interaction taken out, traps its electron, and the hybrid binds it less than that study does, and by under 0.6 eV if at all, on a structure from that study. Whatever that state's energy, the charges +1 and −1 cross 1.26 eV above the valence-band top and 0.27 eV below the conduction-band bottom, so the donor level is at least that deep. The charge of −1 may not be stable at all, since the state at a charge of 0 may lie lower.", "Counting from the valence-band top, the study from r²SCAN+rVV10's energies, in the same gap, has (+1/0) at 1.15 eV; (0/−1) at 1.29 eV. That study's energy at a charge of 0 isn't plain r²SCAN's, whose self-interaction tends to spread a carrier. The trapped electron's energy is taken from its orbital, as calculated in the same structure without that carrier. Not all of that study's levels are settled.", "At a charge of +1, it has 4 As at 2.42 Å, where Al had 4 As at 2.48 Å. At a charge of −1, it has 3 As at 2.41 to 2.43 Å and 1 Al at 2.81 Å, where Al had 4 As at 2.48 Å (of which 1 As is now 3.73 Å away), and lies 1.4 Å off the site.", "With self-interaction taken out, the study in r²SCAN traps an electron 0.38 eV from the conduction-band bottom, at a charge of 0. Methods can differ by half an eV or more on such a carrier, even on one structure.", "These further numbers aren't settled. A state at a charge of 0 isn't counted, since a carrier is bound less than in r²SCAN with its self-interaction taken out. If it is counted, then by HSE06's own states, at +1, 0 and −1, the metastable (+1/0) lies 0.24 eV below the conduction-band bottom. At a charge of 0 another structure lies 0.07 eV lower, but there a carrier has a wide orbital, which in so small a cell gains too much by exchange with itself."], "on_the_method": {"known_error": "Twenty donors' levels were 0.13 eV from measured ones on average, but the eight deeper than 0.1 eV were 0.3 off and the worst 1.2."}}, "run_times": {"this_property": ["Our DFT code, r²SCAN single point, 2 runs (8 atoms): 10 s (50 k-points) and 10 s (243 k-points) on 4 vCPUs.", "Our DFT code, r²SCAN single point with band energies, 2 runs (8 atoms, 50 k-points): 9 s (bands at 10 k-points) and 12 s (bands at 42 k-points) on 4 vCPUs (AMD EPYC).", "Our DFT code, HSE06 single point with band energies (8 atoms, 147 k-points, bands at 3 k-points): 1.8 min on 16 vCPUs (AMD EPYC).", "Our DFT code, r²SCAN single point with band energies (8 atoms, 147 k-points, bands at 4 k-points): 8 s on 4 vCPUs (AMD EPYC).", "Our DFT code, r²SCAN DFPT Γ-point phonons, permittivity and Born charges with their ground state (8 atoms, 128 k-points, 432-point k-mesh for the density and further k-points of its own for the field's response): 54 s on 16 vCPUs (AMD EPYC).", "pydefect, finite-size charge corrections, 17 runs: 2 to 3 s each on 4 vCPUs (AMD EPYC), summing to 40 s.", "Its runs, timed or not, include those on the perfect crystal, and the semilocal search for the defect's structures."]}}